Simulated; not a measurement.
{"formula": "CsSnI3", "space_group": "Pnma", "property": "relaxed structure and ground state", "method": {"name": "BEEF-vdW", "program": "VASP 6.6.1", "in_general": "The crystal is relaxed with density functional theory in VASP, a plane-wave PAW code, using BEEF-vdW, a nonlocal van der Waals functional that was trained on molecules, solids and surfaces, with spin. DFT starts from a learned potential's guess (PET-MAD or PET-OMat) where that lies near the starting structure, and from the starting structure too where the guess goes far. A few collinear magnetic orders are tried wherever a moment survives, and the relaxation keeps the starting symmetry unless such an order lowers it. All this is at 0 K, for perfectly ordered crystals, without zero-point energy, spin–orbit coupling or a Hubbard U. VASP gives the energies, forces and stresses, and our own optimiser moves the atoms and the cell, with the stress corrected for the finite cutoff.", "caveats": ["Spin–orbit coupling, which is left out, may narrow this gap. In our tests on 207 iodides, pooled over methods from PBE and r²SCAN to hybrids and G₀W₀, it took 0.2 eV off the gap in the median, and up to 0.5.", "Two forms have this group. This is the black perovskite, and the yellow form is calculated apart."]}, "values": {"volume_Å3_per_atom": 50.11, "density_g_per_cm3": 4.19, "formation_energy_eV_per_atom": -1.004, "band_gap_eV": 1.11, "least_direct_gap_eV": 1.11, "magnetic_order": "none"}, "structure": {"cell": {"a": 9.043, "b": 12.665, "c": 8.751}, "sites": [["Cs", "4c", 0.0618, 0.25, 0.5194], ["Sn", "4a", 0, 0, 0], ["I", "4c", -0.0026, 0.25, 0.0672], ["I", "8d", 0.2039, 0.5339, 0.2988]], "relaxed_in": "BEEF-vdW", "starting_structure": "a calculated one from the Materials Project", "before_relaxation": {"space_group": "Pnma", "cell": {"a": 8.678, "b": 12.624, "c": 8.73}, "sites": [["Cs", "4c", 0.005, 0.25, 0.4906], ["Sn", "4a", 0, 0, 0], ["I", "4c", 0.0004, 0.25, 0.0198], ["I", "8d", 0.2024, 0.5083, 0.2972]]}}, "notes_on_the_results": {"notes": ["Relaxed CsSnI₃: space group Pnma, 20 atoms in the primitive cell, 50.11 Å³ per atom, 4.19 g/cm³", "Neighbours: Cs has 8 I at 3.97 to 4.28 Å [1 more I at 4.83 Å]. Sn has 6 I (2 at 3.22 and 4 at 3.23 Å) [SnI₆ octahedron]. I1 has 2 Sn at 3.22 Å (159° apart) and 2 Cs at 4.00 and 4.01 Å. I2 has 2 Sn at 3.23 Å (154° apart) and 3 Cs (1 at 3.97, 1 at 4.24 and 1 at 4.28 Å).", "DFT ends in this structure both from the starting structure and from a learned potential's guess.", "Formation energy: −1.004 eV per atom, from bcc Cs (space group Im-3m), grey Sn (space group Fd-3m) and solid I₂ (space group Cmce).", "Magnetism: no moments survive from a start with parallel spins.", "Band gap (BEEF-vdW): 1.11 eV, direct, at Γ. Spin–orbit coupling, which is left out, may narrow this gap. In our tests on 207 iodides, pooled over methods from PBE and r²SCAN to hybrids and G₀W₀, it took 0.2 eV off the gap in the median, and up to 0.5."]}, "run_times": {"this_calculation": ["VASP, BEEF-vdW single point, 2 runs (20 atoms, 8 k-points, spin-polarised, light settings): 2.0 to 2.4 min each on 32 vCPUs (AMD EPYC).", "The learned potential PET-OMat, finite-difference Hessian to precondition DFT's relaxation, 3 runs (20 atoms): 9 to 12 s each on 4 vCPUs, summing to 32 s.", "VASP, BEEF-vdW relaxation, 3 runs (20 atoms): from 6.8 min (24 k-points, 3 steps) to 14 min (8 k-points, 11 steps) on 32 vCPUs, summing to 35 min.", "VASP, BEEF-vdW single point with band energies (20 atoms, 12 k-points, bands at 51 k-points): 14 min on 32 vCPUs (Intel Xeon).", "Together these used 29 vCPU-hours."]}}